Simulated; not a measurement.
{"formula": "Ni3(BO3)2", "space_group": "Pnnm", "property": "an insulator's onset of absorption, refractive index and limiting solar efficiency", "method": {"name": "an absorption spectrum, starting from the crystal as relaxed in r²SCAN+U (U = 2.4 eV on Ni)", "program": "Our DFT code; VASP 6.6.1", "settings": {"gap": "G0W0", "wavelength": 589, "thickness": 500}, "run_in": "r²SCAN+U", "by_quantity": ["optical gap: r²SCAN+U with independent particles and G₀W₀'s gap, where absorption reaches 1 per μm; by direct transitions alone, 0.13 eV above the indirect gap", "band gap: G₀W₀ from r²SCAN; by VASP", "birefringence: r²SCAN+U with independent particles and G₀W₀'s gap, at 589 nm; in size", "birefringence: r²SCAN+U with independent particles and G₀W₀'s gap, at long wavelengths; in size", "electronic permittivity: r²SCAN+U with independent particles and G₀W₀'s gap; a mean over directions", "refractive index: r²SCAN+U with independent particles and G₀W₀'s gap, at 589 nm; a mean over directions", "refractive index: r²SCAN+U with independent particles and G₀W₀'s gap, at long wavelengths; a mean over directions"], "in_general": "Direct transitions are summed as independent particles, usually on r²SCAN's bands, and all are moved by one shift, to the chosen method's least direct gap. Excitons, local fields, phonons and spin–orbit coupling are left out. Abbe numbers are typically a quarter too high, and absorption near the edge is often only half the measured. Our DFT code gives the shifted dielectric function and the gap's transitions, from few k-points, since it interpolates by k·p theory. Our own scripts work out the absorption, indices, Kane energy and a film's limiting efficiency under NREL's ASTM G173 spectrum.", "caveats": ["A shift to G₀W₀'s gap, with no excitons to draw the absorption back down, tends to make the index and its dispersion too low, most where the gap is wide."]}, "notes": ["In a magnet one shift for all transitions is crude, and those within an ion's own shell, which colour many such crystals, are missing.", "A shift to G₀W₀'s gap, with no excitons to draw the absorption back down, tends to make the index and its dispersion too low, most where the gap is wide. Our tests of the index and the Abbe number were with HSE06's gap."], "caution": "Some of these results are doubtful; see the notes after them.", "values": {"photon_energy_at_which_absorption_reaches_1_per_μm_in_eV": "4.91 (by direct transitions alone, 0.13 eV above the indirect gap)", "height_of_the_onset_of_absorption_above_the_band_gap_in_eV": 0.13, "Kane_energy_of_the_transition_across_the_least_direct_gap_in_eV": 0.04, "spread_of_the_onset_of_absorption_between_polarisations_in_eV": null, "absorption_coefficient_at_589_nm_in_per_μm": 0, "limiting_solar_efficiency_of_a_film_500_nm_thick_in_%": 0, "refractive_index_at_589_nm": 1.89, "refractive_index_at_589_nm_if_that_lies_below_the_direct_gap": 1.89, "long-wave_refractive_index_by_independent_particles": 1.87, "electronic_permittivity_by_independent_particles": 3.48, "birefringence_at_589_nm": 0.037, "birefringence_at_589_nm_if_that_lies_below_the_direct_gap": 0.037, "long-wave_birefringence_by_independent_particles": 0.034, "Abbe_number": 42.4, "band_gap_by_G₀W₀_to_which_the_spectrum_is_moved_in_eV": "4.79 (by VASP)"}, "structure": {"cell": {"a": 4.467, "b": 5.408, "c": 8.312}, "sites": [["Ni", "2a", 0, 0, 0], ["Ni", "4f", 0, 0.5, 0.1838], ["B", "4g", 0.4577, 0.254, 0], ["O", "4g", 0.2468, 0.6763, 0], ["O", "8h", 0.2007, 0.702, 0.3598]], "relaxed_in": "r²SCAN+U (U = 2.4 eV on Ni)", "starting_structure": "a measured one from the Crystallography Open Database"}, "notes_on_the_results": {"notes": ["Optical spectrum by independent particles, in our DFT code with r²SCAN+U, without excitons, local fields, phonons or spin–orbit coupling. Every transition is moved up by 1.13 eV, which makes the least direct gap the same as in VASP's G₀W₀ from r²SCAN, 4.89 eV. The band gap in VASP's G₀W₀ from r²SCAN is 4.79 eV, and without phonons nothing is absorbed between the two.", "The transition across r²SCAN+U's least direct gap is weak: its Kane energy 2|p|²/m is 0.04 eV, as a mean over polarisations (0.00 along a, 0.00 along b and 0.13 along c). No transition at that point up to 3.0 eV higher has a mean Kane energy of 1 eV.", "Averaged over polarisations, absorption reaches 1 per μm (10⁴ cm⁻¹) at 4.91 eV, which is 0.13 eV above the band gap of 4.79 eV, and 10 per μm at 5.34 eV. At 589 nm (2.10 eV) there is none.", "Some polarisation reaches 1 per μm at 4.89 eV, and at 5.07 eV all of them do, a spread of 0.18 eV. By axis, it is first reached at 4.96 eV along a, 4.95 eV along b and 4.89 eV along c.", "Up to 12 eV, the mean ε₂ has peaks of 1.9 at 6.4 eV and 3.0 at 9.9 eV.", "With the ions held, the mean permittivity is 3.48 in the static limit, for a long-wave index of 1.87 and a birefringence of 0.034. At 589 nm the mean refractive index is 1.89 (1.92 along a, 1.88 along b and 1.88 along c), with a birefringence of 0.037. The mean index rises by 0.0211 from 656 to 486 nm, for an Abbe number of 42.4.", "So wide a gap takes little sunlight: a film 500 nm thick would have a limiting efficiency of 0.0%.", "The order of its spins splits polarisations that the printed crystal makes alike, so its spread of the onsets doesn't count as a result."]}, "run_times": {"this_calculation": ["Our DFT code, r²SCAN+U single point with independent-particle optics, 2 runs (44 atoms, 120 k-points, spin-polarised): 6.2 min (1 k-point for the optics, 125 empty bands) and 80 min (162 empty bands) on 16 vCPUs (Intel Xeon)."]}}